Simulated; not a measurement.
{"formula": "Sc2ZnGa2", "space_group": "C2/m", "property": "electric field gradients and quadrupole couplings", "method": {"name": "r²SCAN", "program": "dft", "known_error": "In our tests on 74 crystals, none a known magnet or with a U, 83 quadrupole couplings lay typically 10% from the measured ones, but small ones can be far off, and in four salts with nearly degenerate d orbitals Fe's Mössbauer splittings were mostly 1.6 to 3 times too large."}, "notes": ["The gradients are for atoms at rest. Vzz is the tensor's principal value of largest size. A coupling is the size of eQVzz/h, for the isotope's tabulated quadrupole moment Q (Stone, IAEA, INDC(NDS)-0833, 2021). A site's number counts its element's sites in the structure's order.", "The gradients are those of the magnetic state, whose order, uneven filling of the orbitals or slight distortion can give a site a gradient or an asymmetry that the structure's symmetry forbids. Where it makes a site's atoms differ, the largest is given. An NQR line leaves out the hyperfine field of that order, which would split it."], "caution": "Some of these results are doubtful; see the notes after them.", "structure": {"cell": {"a": 10.117, "b": 4.168, "c": 9.779, "beta": 117.11}, "sites": [["Sc", "4i", 0.0098, 0, 0.327], ["Sc", "4i", 0.1797, 0, 0.0953], ["Zn", "4i", 0.2781, 0, 0.6559], ["Ga", "4i", 0.3613, 0, 0.43], ["Ga", "4i", 0.4727, 0, 0.1156]], "relaxed_in": "r²SCAN", "starting_structure": "a calculated one from the Alexandria database"}, "values": {"sites": {"Sc1": {"Vzz_1e21_V_per_m2": 1.98, "asymmetry": 0.66, "isotope": "45Sc", "quadrupole_coupling_size_MHz": 10.5, "highest_NQR_line_MHz": 2.15}, "Sc2": {"Vzz_1e21_V_per_m2": 1.69, "asymmetry": 0.38, "isotope": "45Sc", "quadrupole_coupling_size_MHz": 9.0, "highest_NQR_line_MHz": 1.9}, "Zn": {"Vzz_1e21_V_per_m2": 3.67, "asymmetry": 0.43, "isotope": "67Zn", "quadrupole_coupling_size_MHz": 10.8, "highest_NQR_line_MHz": 3.14}, "Ga1": {"Vzz_1e21_V_per_m2": 5.15, "asymmetry": 0.29, "Vzz_axis": "at 73° to its shortest bond (to Zn)", "isotope": "69Ga", "quadrupole_coupling_size_MHz": 21.3, "highest_NQR_line_MHz": 10.8}, "Ga2": {"Vzz_1e21_V_per_m2": -3.91, "asymmetry": 0.89, "Vzz_axis": "along b", "isotope": "69Ga", "quadrupole_coupling_size_MHz": 16.2, "highest_NQR_line_MHz": 9.1}}}, "ground_state": {"method": "r²SCAN", "program": "dft", "energy_above_hull_meV_per_atom": 32, "magnetic_order": "ferromagnetic", "kind_of_order_is_decided_in_this_method": false}, "notes_on_the_results": {"notes": ["By Löwdin's projections, Ga1's p orbital along the axis of Vzz holds 0.92 electrons, and the two across it 1.05 each on average; Ga2's p orbital along the axis of Vzz holds 1.04 electrons, and the two across it 0.94 each on average. These counts move charge from anions to cations, so they compare only between sites with like neighbours, and to about 0.03 electron. In our tests an imbalance of under 0.2 electron followed the gradient poorly.", "At Sc1, Sc2 and Zn, a coarser mesh of k-points may change the gradient by up to a quarter, or by 0.04 × 10²¹ V/m² where it is small.", "Where the asymmetry is near 1, Vzz's sign and axis say little.", "The remaining notes are on the crystal's structure and ground state.", "The magnetic order is undecided, since the lowest states are too close to rank with confidence. DFT often gives a metal weak moments that the real one lacks, so this one's may not be real."]}, "run_times": {"this_property": ["r²SCAN single point with electric field gradients, 2 runs (10 atoms, spin-polarised): 55 s (1,024 k-points) and 2.2 min (2,240 k-points) on 16 vCPUs (AMD EPYC).", "r²SCAN single point (10 atoms, 576 k-points, spin-polarised): 67 s on 16 vCPUs (AMD EPYC).", "Together these used 69 vCPU-minutes."]}}